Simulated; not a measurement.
{"what": "The passage of one In atom through monolayer 1T-PtSe₂ with two Se vacancies, one in each face and as close as they can be.", "series": ["Metals through monolayer 1T-PtSe₂ with two Se vacancies, one in each face and as close as they can be (the metal changes)", "In through openings in monolayer 1T-PtSe₂ (the opening changes)", "In through sheets with two chalcogen vacancies, one in each face and as close as they can be (the sheet changes)"], "method": "Plane-wave PAW DFT in our DFT code, with a smooth cutoff about 570 eV, Gaussian smearing of 0.01 eV, a dipole correction and a search for lower electronic states at each minimum and top. Structures, and every value that names no other method, are from r²SCAN+rVV10 on Γ alone, at its own lattice constant. The values of HSE06+rVV10, rev-vdW-DF2, RPBE are single points at those structures, and not their own minima or saddles. HSE06's rVV10 has our DFT code's own fitted damping. RPBE has no dispersion. Each value under energies includes the change that r²SCAN+rVV10 gave on a Γ-centred 3×3 k-mesh. The periodic cell is neutral, with one guest, and the sheet free-standing, with no substrate, metal film or field. Energies are static, with no zero-point or thermal terms, and with collinear spin and no spin–orbit coupling.", "search": "The learned potential PET-MAD-S 1.6 proposed the structures: it dropped the atom on up to ten spots of each face (or of one, where they're alike) and put it at 16 random places in the sheet, all within 3.4 Å of the defect's middle, and relaxed 15 ways through, of which 2 had their minima relaxed in DFT. The minima and tops given here were then relaxed in r²SCAN+rVV10, with every atom free and the cell fixed, the tops by a climbing elastic band. The atom was also dropped into the widest channel in r²SCAN+rVV10 itself. The path is the lowest over all those hops, which may be joined through copies by symmetry. Hops that looked far lower than the highest weren't climbed. No search was made for a path on which one of the sheet's atoms goes on in the guest's place, so a lower route may exist. Bands were split at their relaxed dips, which then count as stops.", "lab_check": "The barriers are unchecked, as we found no measured one for a metal's passage through a known opening. Against related measurements, mostly on supported sheets or bulk crystals, r²SCAN+rVV10 missed two of our marks. Taking a top under the free atom's energy plus 0.3 eV as passable, it gave 4 of 5 reported outcomes (3 of them inferred with DFT's help), but not the only one that was blocked, Au at bilayer silica. For K on graphene it gave a binding 46% (0.46 eV) stronger, and a height just over 7% lower, than those on graphite, against marks of 25% and 7%. It met our marks on 6 bond lengths in graphene's holes (1.2% off on average; 4 are EXAFS fits of N-doped carbon powders) and on adatoms' sites and magnetism (5 of 6 right, but not Co's site).", "known_errors": "The search can miss a lower path or minimum. A second one, with other random starts and twice the effort, moved 5 of 58 random cases' barriers by over 0.1 eV: one down by 0.4 eV (53%), and four up by 8 to 14%. Another learned potential led DFT to a barrier over 0.1 eV lower in 2 of 27 (by 4 to 5%), and to such a deeper minimum in 1 of 28 (by 7% of its binding). Cells about twice as large moved 10 barriers by 0.05 eV on average (1.5% of their mean, but 45% of the smallest), and their binding energies by up to 7%, though the cases that depend most on the k-mesh weren't among them. In 4 cases VASP, on the same structures, differed by up to 0.02 eV in the barrier (at most 8%) and up to 0.13 eV in the binding energy (29% of that one).", "definitions": "A minimum counts if the guest has pulled none of the sheet's atoms from its place and lies within 4.2 Å of the defect's axis, or else only where no other was found. A landing is the lowest such one that an atom dropped from that side relaxed into, which can lie within the sheet, or at which the proposed paths stopped at over 1.8 Å from the middle on that side, if the way from there has the same top. A barrier is the path's top over that landing, so it leaves out the energy to get away again afterwards. The binding energy is the free atom's and the empty sheet's, less that of the deepest minimum that counts, which needn't lie on the path. A height is over the sheet's middle plane, as that lies about the atom. The solid metal is tetragonal In. Where the atom slides on from such a landing, over humps of under 0.1 eV, to a minimum that still lies over 0.2 Å on its side, that is the landing instead.", "doubts": ["Some of these results are doubtful; see the notes after them."], "empty_sheet": {"cell": "Pt16Se30", "unstrained_lattice_constant_A": 3.684, "faces_are_alike": true, "widest_straight_channel_radius_to_the_nuclei_A": 2.01, "cell_moment_muB": {"r²SCAN+rVV10": 0.0, "HSE06+rVV10": 0.0, "rev-vdW-DF2": 0.0, "RPBE": 0.0}, "highest_filled_and_lowest_empty_level_from_the_upper_vacuum_eV": {"r²SCAN+rVV10": [-5.62, -4.86], "HSE06+rVV10": [-5.77, -4.76]}, "about": "This is the lowest form that was found from starts near the plain cut. One whose atoms have hopped to other sites could be lower.", "largest_move_as_the_opening_relaxed_A": 0.13}, "free_atom_moment_muB": {"r²SCAN+rVV10": 1.0, "HSE06+rVV10": 1.0, "rev-vdW-DF2": 1.0, "RPBE": 1.0}, "outcome": "From above the atom can stop at a height of 2.3 Å, but a way that never rises more than 0.1 eV above that leads on to a minimum that is 0.25 eV lower, in r²SCAN+rVV10 on the coarser k-mesh. So that minimum is taken as the landing. In r²SCAN+rVV10 the opening holds the atom 1.8 eV more tightly than the perfect sheet does, so getting away costs more than passing.", "energies": {"barrier_from_above_eV": {"r²SCAN+rVV10": 0.96, "HSE06+rVV10": 0.96, "rev-vdW-DF2": 0.91, "RPBE": 0.91}, "binding_energy_eV": {"r²SCAN+rVV10": 3.49, "HSE06+rVV10": 3.67, "rev-vdW-DF2": 2.91, "RPBE": 2.05}, "top_over_the_free_atom_eV": {"r²SCAN+rVV10": -2.54, "HSE06+rVV10": -2.71, "rev-vdW-DF2": -2.01, "RPBE": -1.14}, "deepest_minimum_over_the_solid_metal_eV": {"r²SCAN+rVV10": -0.85}, "top_over_the_solid_metal_eV": {"r²SCAN+rVV10": 0.11}, "deepest_minimum_over_an_adatom_on_the_perfect_sheet_eV": {"r²SCAN+rVV10": -1.77, "HSE06+rVV10": -1.96, "rev-vdW-DF2": -1.25, "RPBE": -0.96}, "top_over_an_adatom_on_the_perfect_sheet_eV": {"r²SCAN+rVV10": -0.81, "HSE06+rVV10": -0.99, "rev-vdW-DF2": -0.34, "RPBE": -0.05}}, "agreement": {"barrier_from_above": "The 4 functionals span 0.05 eV (5% of r²SCAN+rVV10's value), and agree on the sign.", "binding_energy": "The 4 functionals span 1.62 eV (46% of r²SCAN+rVV10's value), and agree on the sign.", "top_over_the_free_atom": "The 4 functionals span 1.57 eV (62% of r²SCAN+rVV10's value), and agree on the sign."}, "rates": {"about": "log₁₀ of the passages a second of an atom at the upper landing, by Arrhenius's law with an assumed, and not calculated, attempt frequency of 10¹³ per second. It leaves out getting away on the far side, and the atom's leaving by easier ways.", "at_100_C": {"r²SCAN+rVV10": 0.0, "HSE06+rVV10": 0.0, "rev-vdW-DF2": 0.7, "RPBE": 0.7, "spread_in_decades": 0.7}, "at_400_C": {"r²SCAN+rVV10": 5.8, "HSE06+rVV10": 5.8, "rev-vdW-DF2": 6.2, "RPBE": 6.2, "spread_in_decades": 0.4}}, "landing_from_above": {"height_A": 1.3, "nearest_neighbours_A": {"Pt": [2.56, 2.56, 2.66]}, "guest_hirshfeld_moment_muB": 0.1, "guest_bader_charge_e": 0.83, "largest_move_of_a_sheet_atom_A": 0.39, "cell_moment_muB": {"r²SCAN+rVV10": 1.0, "HSE06+rVV10": 1.0, "rev-vdW-DF2": 1.0, "RPBE": 1.0}, "highest_filled_and_lowest_empty_level_from_the_upper_vacuum_eV": {"r²SCAN+rVV10": [-5.28, -4.74], "HSE06+rVV10": [-5.5, -4.65]}}, "top_of_the_path": {"height_A": -0.0, "nearest_neighbours_A": {"Pt": [2.47, 2.47]}, "guest_hirshfeld_moment_muB": 0.01, "guest_bader_charge_e": 0.98, "largest_move_of_a_sheet_atom_A": 0.76, "cell_moment_muB": {"r²SCAN+rVV10": 1.0, "HSE06+rVV10": 1.0, "rev-vdW-DF2": 1.0, "RPBE": 1.0}, "highest_filled_and_lowest_empty_level_from_the_upper_vacuum_eV": {"r²SCAN+rVV10": [-5.2, -4.86], "HSE06+rVV10": [-5.44, -4.76]}, "energy_of_bending_the_sheet_alone_eV": 2.13}, "path": {"about": "From above to below, in r²SCAN+rVV10, without the finer mesh. Energies count from the landing from above, and the images' include the smearing's entropy.", "steps": [{"minimum_eV": 0.0, "height_A": 1.3, "nearest_neighbours_A": {"Pt": [2.56, 2.56, 2.66]}}, {"hop": "climbed", "top_eV": 0.81, "images_height_A": [1.3, 0.8, -0.0, -0.51, -0.97, -1.3], "images_eV": [0.0, 0.29, 0.81, 0.53, 0.15, 0.0], "images_cell_moment_muB": [1.0, 1.0, 1.0, 1.0, 1.0, 1.0]}, {"minimum_eV": 0.0, "height_A": -1.3, "nearest_neighbours_A": {"Pt": [2.56, 2.56, 2.66]}}], "crosses_this_far_from_the_axis_A": 0.0, "higher_paths_tops_eV": [0.95]}, "structures": {"about": "Cartesian positions in Å, from r²SCAN+rVV10, of the guest and of 24 of the sheet's atoms about its way.", "cell": [[14.737, 0.0, 0.0], [-7.368, 12.763, 0.0], [0.0, 0.0, 17.0]], "empty": ["Pt -0.85 1.48 0.00", "Pt -2.74 4.75 0.00", "Se -0.89 3.64 1.27", "Se -2.71 2.59 -1.27", "Pt 2.74 -4.75 0.00", "Pt 0.85 -1.48 0.00", "Se 2.71 -2.59 1.27", "Se 0.89 -3.64 -1.27", "Pt 2.72 1.57 -0.09", "Se 4.52 0.53 1.29", "Se 2.66 -0.51 -1.37", "Pt 0.90 4.73 -0.05", "Se 2.72 3.66 1.29", "Se 0.89 2.56 -1.37", "Pt 4.55 -1.58 -0.05", "Se 4.64 2.68 -1.32", "Se -4.64 -2.68 1.32", "Pt -4.55 1.58 0.05", "Se -2.66 0.51 1.37", "Se -4.52 -0.53 -1.29", "Pt -0.90 -4.73 0.05", "Pt -2.72 -1.57 0.09", "Se -0.89 -2.56 1.37", "Se -2.72 -3.66 -1.29"], "landing_from_above": ["In 0.78 0.45 1.38", "Pt -1.07 1.74 0.19", "Pt -2.76 4.78 -0.04", "Se -0.93 3.89 1.41", "Se -2.84 2.65 -1.40", "Pt 2.76 -4.78 -0.04", "Pt 0.97 -1.80 0.19", "Se 2.91 -2.75 1.41", "Se 0.88 -3.78 -1.40", "Pt 2.77 1.60 0.03", "Se 4.61 0.54 1.32", "Se 2.66 -0.58 -1.21", "Pt 0.92 4.80 0.01", "Se 2.77 3.73 1.32", "Se 0.83 2.60 -1.21", "Pt 4.61 -1.60 0.01", "Se 4.71 2.72 -1.44", "Se -4.63 -2.67 1.33", "Pt -4.63 1.59 -0.01", "Se -2.83 0.55 1.40", "Se -4.52 -0.53 -1.31", "Pt -0.93 -4.80 -0.01", "Pt -2.72 -1.57 0.09", "Se -0.94 -2.73 1.40", "Se -2.72 -3.65 -1.31"], "top_of_the_path": ["In 0.00 0.00 0.00", "Pt -1.23 2.14 0.00", "Pt -2.76 4.78 0.00", "Se -0.87 4.01 1.55", "Se -3.04 2.76 -1.55", "Pt 2.76 -4.78 0.00", "Pt 1.23 -2.14 0.00", "Se 3.04 -2.76 1.55", "Se 0.87 -4.01 -1.55", "Pt 2.64 1.53 -0.08", "Se 4.49 0.54 1.29", "Se 2.79 -0.68 -1.33", "Pt 0.94 4.85 0.04", "Se 2.71 3.62 1.29", "Se 0.80 2.76 -1.33", "Pt 4.67 -1.61 0.04", "Se 4.62 2.67 -1.38", "Se -4.62 -2.67 1.38", "Pt -4.67 1.61 -0.04", "Se -2.79 0.68 1.33", "Se -4.49 -0.54 -1.29", "Pt -0.94 -4.85 -0.04", "Pt -2.64 -1.53 0.08", "Se -0.80 -2.75 1.33", "Se -2.71 -3.62 -1.29"]}, "notes_on_the_results": {"doubts": ["The finer k-mesh moved r²SCAN+rVV10's binding energy from 3.20 to 3.49 eV, so it probably depends on the cell's size too.", "The finer k-mesh moved r²SCAN+rVV10's barrier from 0.81 to 0.96 eV, so it probably depends on the cell's size too."]}, "run_times": ["relaxation with r²SCAN+rVV10 in our DFT code (3 atoms): 9 s on 8 vCPUs (AMD EPYC).", "starting structures, relaxed by the learned potential PET-MAD-S 1.6 (46 atoms): 24 s on 4 vCPUs (AMD EPYC).", "r²SCAN+rVV10 relaxations in our DFT code, with searches for lower electronic states, 22 runs (46 to 47 atoms): 107 to 720 s each on 16 vCPUs (AMD EPYC, Intel Xeon).", "a search for resting places and paths, by the learned potential PET-MAD-S 1.6 (47 atoms): 357 s on 8 vCPUs (Intel Xeon).", "r²SCAN+rVV10 climbing elastic band in our DFT code, with a search for lower electronic states at its top, 5 runs (47 atoms): 857 to 3,283 s each on 16 vCPUs (AMD EPYC, Intel Xeon).", "single points in our DFT code, with searches for lower electronic states, by r²SCAN+rVV10, rev-vdW-DF2, RPBE, 4 runs (1 to 47 atoms): 308 to 1,430 s each on 16 vCPUs (AMD EPYC, Intel Xeon).", "HSE06+rVV10 single point in our DFT code, started from r²SCAN+rVV10's, with searches for lower electronic states, 2 runs (47 atoms): 33 to 49 s each on one H100.", "single points in our DFT code, with searches for lower electronic states, by r²SCAN+rVV10 (46 atoms): 406 s on 16 vCPUs (Intel Xeon).", "HSE06+rVV10 single point in our DFT code, started from r²SCAN+rVV10's, with searches for lower electronic states, 2 runs (1 to 46 atoms): 29 to 36 s each on one H200.", "r²SCAN+rVV10 relaxation of the solid metal in our DFT code (1 atoms): 37 s on 8 vCPUs (AMD EPYC)."]}